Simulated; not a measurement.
{"series": "Capture at the (0/-1) level of defects on a site of Zn in wurtzite ZnO", "what_changes": "the atom that is put in", "about": "These values are gathered from the members' own records, and the series may have further members that aren't given here. A pair of members is compared in the methods that have both. The methods disagree on it if two put it in opposite orders, each by more than any stated margin, and it's otherwise too close to tell if one is within that margin. Signs are counted likewise. A percentage is null where the mean size is within the margin. Agreement between methods doesn't show that they're right.", "quantities": [{"quantity": "the level above the valence band, in eV", "methods_and_checks": ["DFT, in supercells of 120 to 224 sites, with the screened hybrid HSE06, r²SCAN with 1/ε∞ of exact exchange (DD-r²SCAN), the middle-range hybrid HISS and plain r²SCAN. Each has its own band edges and its own curves, along the line between the two charges' minima. A small v is a vacancy. HSE06's levels passed their lab check, missing 55 measured ones, mostly in Si, Ge and GaN, by 0.13 eV on average (10% of the gap), while HISS's and r²SCAN's failed it. HSE06's differences within a host missed by 0.14 eV, nearly their own mean size, its only three in oxides were about 0.4 eV too shallow, and no gate oxide or silicon nitride was checked."], "members": [{"member": "v_Zn", "note": "Its own record has further notes.", "HSE06": 0.75, "DD-r²SCAN": 1.26, "HISS": 1.27, "r²SCAN": 0.2}, {"member": "Li_Zn", "note": "Its own record has further notes.", "HSE06": 0.15, "DD-r²SCAN": 0.65, "HISS": 0.66}, {"member": "K_Zn", "HSE06": 0.35, "DD-r²SCAN": 0.86, "HISS": 0.85}, {"member": "Pd_Zn", "note": "It's outside the gap in r²SCAN.", "HSE06": 2.44, "DD-r²SCAN": 2.94, "HISS": 2.96, "r²SCAN": 1.58}, {"member": "Ag_Zn", "HSE06": 1.14, "DD-r²SCAN": 1.5, "HISS": 1.5}, {"member": "Au_Zn", "HSE06": 1.55, "DD-r²SCAN": 1.93, "HISS": 2.04, "r²SCAN": 0.74}], "agreement": {"margin": 0.03, "all methods": {"on_each_member's_sign": {"agree": 6, "disagree": 0}, "on_each_pair's_order": {"agree": 15, "disagree": 0}}, "DD-r²SCAN against HSE06": {"on_each_member's_sign": {"agree": 6, "disagree": 0}, "on_each_pair's_order": {"agree": 15, "disagree": 0}, "mean_difference": 0.46, "mean_absolute_difference_as_percent_of_the_mean_size": 43.3, "mean_absolute_difference_in_changes_between_members_as_percent_of_their_mean_size": 7.4}, "HISS against HSE06": {"on_each_member's_sign": {"agree": 6, "disagree": 0}, "on_each_pair's_order": {"agree": 15, "disagree": 0}, "mean_difference": 0.483, "mean_absolute_difference_as_percent_of_the_mean_size": 45.5, "mean_absolute_difference_in_changes_between_members_as_percent_of_their_mean_size": 5.8}, "r²SCAN against HSE06": {"on_each_member's_sign": {"agree": 3, "disagree": 0}, "on_each_pair's_order": {"agree": 3, "disagree": 0}, "mean_difference": -0.74, "mean_absolute_difference_as_percent_of_the_mean_size": 46.8, "mean_absolute_difference_in_changes_between_members_as_percent_of_their_mean_size": 18.3}}}, {"quantity": "the mean of the two charges' relaxation energies, in eV", "methods_and_checks": ["DFT, in supercells of 120 to 224 sites, with the screened hybrid HSE06, r²SCAN with 1/ε∞ of exact exchange (DD-r²SCAN), the middle-range hybrid HISS and plain r²SCAN. Each has its own band edges and its own curves, along the line between the two charges' minima. A small v is a vacancy. These missed their lab check: 20 in HSE06, mostly in GaN, were too large by 0.17 eV on average (53% of their mean), as an offset and not a factor, though changes within a host were good to 28%."], "members": [{"member": "v_Zn", "note": "Its own record has further notes.", "DD-r²SCAN": 0.85, "HISS": 1.0}, {"member": "Li_Zn", "note": "Its own record has further notes. HSE06's, DD-r²SCAN's and HISS's rest on an extended curve.", "DD-r²SCAN": 1.03, "HISS": 1.18}, {"member": "K_Zn", "note": "HSE06's and DD-r²SCAN's rest on an extended curve.", "HSE06": 0.75, "DD-r²SCAN": 0.9, "HISS": 1.01}, {"member": "Pd_Zn", "note": "HSE06's rests on an extended curve. In r²SCAN the relaxation energy of Pd_Zn(-1) is from a calculated point that the curves leave out, where the carrier has partly spread.", "HSE06": 1.06, "DD-r²SCAN": 1.08, "HISS": 1.12, "r²SCAN": 0.8}, {"member": "Ag_Zn", "HSE06": 0.74, "DD-r²SCAN": 0.78, "HISS": 0.89}, {"member": "Au_Zn", "HSE06": 0.83, "DD-r²SCAN": 0.93, "r²SCAN": 0.57}]}, {"quantity": "the classical barrier to capturing an electron, in eV, where the level is in the gap and the curves give one under 2.5", "methods_and_checks": ["DFT, in supercells of 120 to 224 sites, with the screened hybrid HSE06, r²SCAN with 1/ε∞ of exact exchange (DD-r²SCAN), the middle-range hybrid HISS and plain r²SCAN. Each has its own band edges and its own curves, along the line between the two charges' minima. A small v is a vacancy. These missed their lab check: half of 16 in HSE06 were 0.12 to 2.3 eV where the measured activation energy is under 0.09, so a high one doesn't show that the real capture is slow."], "members": [{"member": "v_Zn", "note": "Its own record has further notes. HSE06's is 0.4 to 0.6, by where the extension begins. DD-r²SCAN's, HISS's and r²SCAN's rest on an extended curve. In HSE06 the range of the electron's barrier includes an extension from a point at which two orbitals seem to mix, which tends to be too high."}, {"member": "Li_Zn", "note": "Its own record has further notes."}, {"member": "K_Zn"}, {"member": "Pd_Zn", "HISS": 0.09}, {"member": "Ag_Zn"}, {"member": "Au_Zn", "HSE06": 0.0, "DD-r²SCAN": 0.05, "HISS": 0.03, "r²SCAN": 0.0}]}, {"quantity": "the classical barrier to capturing a hole, in eV, where the level is in the gap and the curves give one under 2.5", "methods_and_checks": ["DFT, in supercells of 120 to 224 sites, with the screened hybrid HSE06, r²SCAN with 1/ε∞ of exact exchange (DD-r²SCAN), the middle-range hybrid HISS and plain r²SCAN. Each has its own band edges and its own curves, along the line between the two charges' minima. A small v is a vacancy. These missed their lab check: half of 16 in HSE06 were 0.12 to 2.3 eV where the measured activation energy is under 0.09, so a high one doesn't show that the real capture is slow."], "members": [{"member": "v_Zn", "note": "Its own record has further notes. HSE06's and HISS's rest on an extended curve.", "HSE06": 0.04, "HISS": 0.05, "r²SCAN": 0.0}, {"member": "Li_Zn", "note": "Its own record has further notes. HSE06's, DD-r²SCAN's and HISS's rest on an extended curve.", "HSE06": 0.06, "DD-r²SCAN": 0.02, "HISS": 0.05}, {"member": "K_Zn", "note": "HSE06's and DD-r²SCAN's rest on an extended curve.", "HSE06": 0.03, "DD-r²SCAN": 0.0, "HISS": 0.0}, {"member": "Pd_Zn", "note": "DD-r²SCAN's rests on an extended curve."}, {"member": "Ag_Zn", "note": "HSE06's, DD-r²SCAN's and HISS's rest on an extended curve.", "HSE06": 0.09}, {"member": "Au_Zn", "note": "HSE06's, DD-r²SCAN's, HISS's and r²SCAN's rest on an extended curve.", "r²SCAN": 0.03}]}]}